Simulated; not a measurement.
{"formula": "Zr2Ni9Al", "space_group": "P4/mmm", "property": "electric field gradients and quadrupole couplings", "method": {"name": "r²SCAN", "program": "our DFT code", "known_error": "In our tests on 74 crystals, none a known magnet or with a U, 83 quadrupole couplings lay typically 10% from the measured ones, but small ones can be far off, and in four salts with nearly degenerate d orbitals Fe's Mössbauer splittings were mostly 1.6 to 3 times too large."}, "notes": ["The gradients are for atoms at rest. Vzz is the tensor's principal value of largest size. A coupling is the size of eQVzz/h, for the isotope's tabulated quadrupole moment Q (Stone, IAEA, INDC(NDS)-0833, 2021). A site's number counts its element's sites in the structure's order.", "The gradient at Ni1, Ni2, Ni3 and Ni4 is less sure than the known error says. In our repeats of gradients over 0.3 × 10²¹ V/m² that passed our other checks, our DFT code's and VASP's sizes differed by over a quarter at 17 of 48 sites of Ni and 12 of 44 of Ir, against 4% of all others.", "The gradients are those of the magnetic state, whose order, uneven filling of the orbitals or slight distortion can give a site a gradient or an asymmetry that the structure's symmetry forbids. Where it makes a site's atoms differ, the largest is given. An NQR line leaves out the hyperfine field of that order, which would split it."], "caution": "Some of these results are doubtful; see the notes after them.", "structure": {"cell": {"a": 3.676, "c": 10.817}, "sites": [["Zr", "2g", 0, 0, 0.3251], ["Ni", "1c", 0.5, 0.5, 0], ["Ni", "2e", 0, 0.5, 0.5], ["Ni", "2h", 0.5, 0.5, 0.3271], ["Ni", "4i", 0, 0.5, 0.1532], ["Al", "1a", 0, 0, 0]], "relaxed_in": "r²SCAN", "starting_structure": "a calculated one from the Alexandria database"}, "values": {"sites": {"Zr": {"Vzz_1e21_V_per_m2": 0.46, "asymmetry": 0.0, "isotope": "91Zr", "quadrupole_coupling_size_MHz": 1.95, "highest_NQR_line_MHz": 0.586}, "Ni1": {"Vzz_1e21_V_per_m2": -1.28, "asymmetry": 0.0, "isotope": "61Ni", "quadrupole_coupling_size_MHz": 5.01, "highest_NQR_line_MHz": 2.51}, "Ni2": {"Vzz_1e21_V_per_m2": -3.18, "asymmetry": 0.14, "isotope": "61Ni", "quadrupole_coupling_size_MHz": 12.5, "highest_NQR_line_MHz": 6.25}, "Ni3": {"Vzz_1e21_V_per_m2": -4.25, "asymmetry": 0.0, "isotope": "61Ni", "quadrupole_coupling_size_MHz": 16.7, "highest_NQR_line_MHz": 8.33}, "Ni4": {"Vzz_1e21_V_per_m2": -2.75, "asymmetry": 0.04, "isotope": "61Ni", "quadrupole_coupling_size_MHz": 10.8, "highest_NQR_line_MHz": 5.4}, "Al": {"Vzz_1e21_V_per_m2": -0.26, "asymmetry": 0.0, "Vzz_axis": "along c", "isotope": "27Al", "quadrupole_coupling_size_MHz": 0.929, "highest_NQR_line_MHz": 0.279}}}, "ground_state": {"method": "r²SCAN", "program": "our DFT code", "energy_above_hull_meV_per_atom": 17, "magnetic_order": "ferromagnetic", "kind_of_order_is_decided_in_this_method": false}, "notes_on_the_results": {"notes": ["By Löwdin's projections, Al's p orbital along the axis of Vzz holds 0.88 electrons, and the two across it 0.85 each on average. These counts move charge from anions to cations, so they compare only between sites with like neighbours, and to about 0.03 electron. In our tests an imbalance of under 0.2 electron followed the gradient poorly.", "At Zr, Ni1, Ni2, Ni3 and Ni4, a coarser mesh of k-points may change the gradient by up to a quarter, or by 0.04 × 10²¹ V/m² where it is small.", "The remaining notes are on the crystal's structure and ground state.", "The magnetic order is undecided, since the lowest states are too close to rank with confidence. DFT often gives a metal weak moments that the real one lacks, so this one's may not be real."]}, "run_times": {"this_property": ["Our DFT code, r²SCAN single point with electric field gradients, 2 runs (12 atoms, spin-polarised): 34 s (588 k-points) and 71 s (1,296 k-points) on 16 vCPUs (AMD EPYC).", "Our DFT code, r²SCAN single point (12 atoms, 784 k-points, spin-polarised): 54 s on 16 vCPUs (AMD EPYC).", "Together these used 42 vCPU-minutes."]}}